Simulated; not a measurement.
{"formula": "RbK3Mg2Sn2", "space_group": "Pm", "property": "effective masses", "method": {"name": "r²SCAN without spin–orbit coupling or phonons, as the bare bands' conductivity masses, averaged over each edge's carriers at 300 K", "program": "The DFT code and BoltzTraP2 26.3.1", "known_error": "In our tests against HSE06 with spin–orbit coupling, r²SCAN's mean masses were 8% off for the electrons of 12 semiconductors and 13% off for the holes of nine, which were mostly too light."}, "notes": ["A carrier's mass is the harmonic mean over directions.", "The distance to the next band is the least at one k-point, among the states within 0.1 eV of the edge.", "Coordinates of k are in the reciprocal axes of the conventional cell."], "caution": "The crystal's structure or ground state is in some doubt; see the notes after the results.", "structure": {"cell": {"a": 7.051, "b": 6.538, "c": 7.175, "beta": 103.3}, "sites": [["Rb", "1a", 0, 0, 0], ["K", "1a", 0.3442, 0, 0.6632], ["K", "1b", 0.0752, 0.5, 0.3878], ["K", "1b", 0.7306, 0.5, 0.7234], ["Mg", "2c", 0.5397, 0.2503, 0.1947], ["Sn", "1a", 0.7889, 0, 0.4551], ["Sn", "1b", 0.288, 0.5, 0.9358]], "relaxed_in": "r²SCAN", "starting_structure": "a calculated one from the Open Quantum Materials Database"}, "values": {"electron_mass_mₑ": 0.44, "electron_masses_by_direction_mₑ": {"along b": 0.23, "at 3° from [10−1]": 0.57, "at 4° from [101]": 1.1}, "electron_density_of_states_mass_mₑ": 0.59, "effective_density_of_conduction_states_at_300_K_per_cm3": 1.1e+19, "conduction_bottom_at": "near k = (0.04, 0, 0.04)", "distance_to_the_next_conduction_band_eV": 0.08, "hole_mass_mₑ": 1.1, "hole_masses_by_direction_mₑ": {"at 5° from [10−1]": 0.65, "along b": 1.2, "at 6° from [101]": 3.9}, "hole_density_of_states_mass_mₑ": 1.4, "effective_density_of_valence_states_at_300_K_per_cm3": 4.2e+19, "valence_top_at": "zone-boundary point k = (0.5, 0, −0.5)", "distance_to_the_next_valence_band_eV": 0.26}, "ground_state": {"method": "r²SCAN", "program": "dft", "energy_above_hull_meV_per_atom": 3, "magnetic_order": "none"}, "notes_on_the_results": {"notes": ["The remaining notes are on the crystal's structure and ground state.", "In r²SCAN, a gap as narrow as this crystal's is often half the real one, or less."]}, "run_times": {"this_property": ["r²SCAN single point with band energies, 2 runs (8 atoms, 80 k-points): 17 s (bands at 1 k-point) and 24 s (bands at 55 k-points) on 4 vCPUs (Intel Xeon).", "r²SCAN single point with band energies, 5 runs (8 atoms, 80 k-points): from 14 s (bands at 320 k-points) to 22 s (bands at 245 k-points) on 16 vCPUs, summing to 91 s.", "BoltzTraP2, band interpolation and Boltzmann transport (8 atoms, 6 bands, 787 irreducible k-points): 26 s on 4 vCPUs (Intel Xeon).", "Together these used 29 vCPU-minutes."]}}